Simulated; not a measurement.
{"formula": "Na3RuH7", "space_group": "P4_2/mnm", "property": "Seebeck coefficient against doping and temperature", "of": {"carriers": "electrons"}, "method": {"name": "Boltzmann equation at a constant relaxation time, on r²SCAN's bands with spin–orbit coupling", "program": "The DFT code and BoltzTraP2 26.3.1", "known_error": "In our only tests with gaps over 1 eV in r²SCAN, on three oxides and TiCoSb, whose gaps reach 2.2 eV, it fell short of all 14 measured coefficients, typically by a third. Our checks add no k-points between the lines that a note describes, so a value can occasionally be off by several times what they show, above all where many bands cross near an edge, as in a supercell."}, "notes": ["Each mass is that of one parabolic band with as many electrons and the same conductivity or Seebeck coefficient.", "The values without an axis are for grains of all orientations side by side.", "While one sign of carrier conducts, the coefficient depends on how the relaxation time changes with energy, and not on its length. The second set of values has scattering in proportion to the density of states, which in doped crystals missed measurements by more, nearly always falling short, and sometimes had the wrong sign.", "The highest power factor is sought among the dopings of 10¹⁷ to 10²¹ per cm³ that give the coefficient the carriers' own sign, and leave the Fermi level within 0.5 eV of the gap.", "Doping only moves the Fermi level in the static crystal's bands, which is crude at 10²¹ per cm³. Phonon drag and polarons are left out, and whether the crystal can be so doped or so heated isn't calculated.", "The remaining notes are on the crystal's structure and ground state.", "The gap in r²SCAN is typically 20 to 30% too narrow, by our tests."], "values": {"net_doping_per_cm3": [1e+18, 1e+19, 1e+20, 1e+21], "seebeck_coefficient_microvolt_per_K": {"300 K": [-551, -354, -168, -36], "600 K": [-632, -434, -238, -73], "900 K": [-676, -478, -282, -103]}, "seebeck_coefficient_with_scattering_by_density_of_states_microvolt_per_K": {"300 K": [-499, -305, -136, -10], "600 K": [-591, -394, -202, -32], "900 K": [-636, -437, -242, -63]}, "seebeck_coefficient_by_axis_microvolt_per_K": {"a": {"300 K": [-553, -356, -169, -35], "600 K": [-631, -432, -237, -66], "900 K": [-672, -474, -276, -93]}, "c": {"300 K": [-537, -341, -160, -45], "600 K": [-639, -442, -251, -116], "900 K": [-710, -512, -319, -158]}}, "conductivity_over_relaxation_time_1e18_per_ohm_m_s": {"300 K": [0.035, 0.35, 3.4, 28], "600 K": [0.032, 0.32, 3.2, 26], "900 K": [0.029, 0.29, 2.9, 24]}, "conductivity_over_relaxation_time_by_axis_1e18_per_ohm_m_s": {"a": {"300 K": [0.047, 0.46, 4.6, 37], "600 K": [0.043, 0.43, 4.3, 34], "900 K": [0.039, 0.39, 3.8, 30]}, "c": {"300 K": [0.012, 0.12, 1.1, 9.8], "600 K": [0.011, 0.11, 1.0, 10], "900 K": [0.011, 0.11, 1.1, 11]}}, "fermi_level_above_the_conduction_band_bottom_eV": {"300 K": [-0.1, -0.04, 0.04, 0.23], "600 K": [-0.25, -0.13, 0.0, 0.22], "900 K": [-0.43, -0.25, -0.06, 0.19]}, "conductivity_mass_in_electron_masses": {"300 K": [0.8, 0.81, 0.83, 1.0], "600 K": [0.87, 0.87, 0.89, 1.1], "900 K": [0.96, 0.96, 0.98, 1.2]}, "seebeck_mass_in_electron_masses": {"300 K": [1.6, 1.6, 1.6, 1.2], "600 K": [1.5, 1.5, 1.4, 1.3], "900 K": [1.4, 1.4, 1.4, 1.2]}, "highest_power_factor_over_relaxation_time_1e10_W_per_m_K2_s": {"300 K": 9.8, "600 K": 21, "900 K": 31}, "doping_at_that_power_factor_per_cm3": {"300 K": 1e+20, "600 K": 3e+20, "900 K": 4e+20}, "seebeck_coefficient_at_that_power_factor_microvolt_per_K": {"300 K": -151, "600 K": -162, "900 K": -169}, "gap_of_these_bands_eV": 2.87}, "structure": {"cell": {"a": 9.477, "c": 5.244}, "sites": [["Na", "4f", 0.1158, 0.1158, 0], ["Na", "8i", 0.2003, 0.4663, 0], ["Ru", "4g", 0.2018, 0.7982, 0], ["H", "4g", 0.3248, 0.6752, 0], ["H", "8i", 0.0688, 0.6747, 0], ["H", "8j", 0.2577, 0.2577, 0.207], ["H", "8j", 0.3955, 0.3955, 0.3027]], "relaxed_in": "r²SCAN", "starting_structure": "a measured one, of the deuterated compound, from the Crystallography Open Database"}, "ground_state": {"method": "r²SCAN", "program": "dft", "energy_above_hull_meV_per_atom": 0, "magnetic_order": "none"}, "notes_on_the_results": {"notes": ["The bands have a gap of 2.87 eV, against a gap of 2.90 eV without spin–orbit coupling.", "Within 0.3 eV of their bottom, the conduction bands have minima at a point near k = (0, 0, 0.29) (2 valleys). Here k is in the reciprocal axes of the conventional cell. Valleys with a barrier of under 15 meV between them count as one. Where two bands cross, the interpolation can make the crossing look like a valley.", "The sums count the calculated bands' states within 1.2 eV of the band edges, with BoltzTraP2's limit on the Fermi function's argument (fd._FD_XMAX) set to 60. For the second set, our script finds the mean squared velocity at each energy in bins of 0.005 meV, on up to eight randomly shifted k-meshes.", "BoltzTraP2 interpolated the bands from 559 k-points that symmetry leaves distinct, and misses further points near the edges by about 1 meV. The crystal's lattice planes lie up to 9.5 Å apart, so each k-point near a band edge was put on a line of 16 across the zone, at right angles to those planes. As a check, the sums were repeated with lines of half as many, with other random shifts. That changes the given tables of Seebeck coefficients and conductivities by 5% or less, with a coefficient's size taken as at least 86 μV/K and at most 500."]}, "run_times": {"this_property": ["r²SCAN+SOC single point with band energies, 3 runs (44 atoms, 24 k-points): from 20 s (bands at 18 k-points) to 90 s (bands at 77 k-points) on 16 vCPUs (Intel Xeon), summing to 2.6 min.", "r²SCAN+SOC single point with band energies, 3 runs (44 atoms, 24 k-points): from 3.5 min to 4.0 min (both of those: bands at 153 k-points) on 16 vCPUs (Intel Xeon), summing to 11 min.", "BoltzTraP2, band interpolation and Boltzmann transport, 2 runs (44 atoms, 13 bands): 10 s (275 irreducible k-points) and 11 s (559 irreducible k-points) on 4 vCPUs (Intel Xeon).", "BoltzTraP2, band interpolation and search for valleys (44 atoms, 13 bands, 105 irreducible k-points): 2 s on 4 vCPUs (AMD EPYC).", "Together these used 3.8 vCPU-hours."]}}